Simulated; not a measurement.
{"formula": "LaZnSbO", "space_group": "P4/nmm", "property": "spin–orbit splittings at the band edges", "method": {"name": "r²SCAN with spin–orbit coupling", "program": "dft", "known_error": "In our tests on 11 semiconductors with no atom heavier than tellurium, r²SCAN's split-off energies were typically 5% under the measured ones (in Carrier and Wei, arXiv:cond-mat/0403409), while its gaps are usually too narrow, and its spin splittings have had only one test against measurement (Sakano et al., arXiv:1205.3005)."}, "notes": ["The bands, and so the gap, were made self-consistent with spin–orbit coupling, with no atom moved.", "The remaining notes are on the crystal's structure and ground state.", "With spin–orbit coupling a gap in r²SCAN is usually too narrow, so it needn't be nearer the real one than the gap without."], "caution": "The crystal's structure or ground state is in some doubt; see the notes after the results.", "structure": {"origin_choice": 2, "cell": {"a": 4.227, "c": 9.605}, "sites": [["La", "2c", 0.25, 0.25, 0.3797], ["Zn", "2a", 0.75, 0.25, 0], ["Sb", "2c", 0.25, 0.25, 0.8226], ["O", "2b", 0.75, 0.25, 0.5]], "relaxed_in": "r²SCAN", "starting_structure": "a calculated one from the Materials Project"}, "values": {"r²SCAN_gap_without_the_coupling_eV": 0.2, "r²SCAN_gap_with_the_coupling_eV": 0.0}, "ground_state": {"method": "r²SCAN", "program": "dft", "energy_above_hull_meV_per_atom": 0, "magnetic_order": "none"}, "notes_on_the_results": {"notes": ["With the coupling any gap is under 0.05 eV in this functional, so there are no band edges to tell of.", "HSE06 with the coupling keeps a gap, of 0.34 eV.", "The remaining notes are on the crystal's structure and ground state.", "In r²SCAN, a gap as narrow as this crystal's is often half the real one, or less."]}, "run_times": {"this_property": ["r²SCAN+SOC single point with band energies (8 atoms, 100 k-points, with a search for the band edges): 58 s on 16 vCPUs (AMD EPYC)."]}}